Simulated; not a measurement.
{"material": "YIr on Si(001)", "family": "metallic compounds on silicon and germanium", "design": {"semiconductor": "Si", "face": "(001)", "contact": "YIr"}, "name": "YIr on Si(001)", "semiconductor": "Si", "semiconductor_face": "(001)", "contact": "YIr", "contact_structure": "relaxed from COD 1523282", "contact_space_group": "Pm-3m", "spin": "none, so any magnetic order is left out", "terminating_element": null, "segregated_element": null, "method": "Periodic cells of alternating semiconductor and contact, each with two interfaces and its own orientation of the contact, which takes the strain. The learned potential PET-MAD chose each cell's endings and arrangement. Our DFT code then relaxed all but the semiconductor's middle in r²SCAN (PAW, 480 eV). A barrier joins r²SCAN's Fermi level to the bulk's HSE06 band edges through the electrostatic potential in that middle, with spin–orbit coupling in the valence edge. It and the interface energy are means of the cell's two interfaces. The interface energy is against the bulk semiconductor and the strained contact, whose strain energy is the learned potential's, at the chemical potentials given, which are in the middle of any range that is left free, and against the pure element for any added atoms. That with no reservoir has each cell at the potentials that favour it least, of those that the two crystals allow. A relaxation has settled once its forces are under 0.12 eV/Å and the next step promises under 0.03 eV, or once they are under 0.35 eV/Å and two steps have gained under 0.03 eV.", "check_against_measurements": {"summary": "This method failed its comparison with measurements on such contacts. Against published barriers of 12 compound contacts on Si and Ge, half of them sputtered nitrides and most with one reading, it was 0.30 eV off (root mean square). The difference between two contacts was 0.36 eV off, which is worse than the 0.26 eV of predicting none, and had the right sign in only 7 of 18 pairs that differ by 0.2 eV or more. Three of the nitrides, including the worst miss, had an amorphous layer at the interface, which the calculation lacks, but it fails without them too. SiGe and interface energies are unchecked. So these values are this method's, and aren't known to be a real contact's.", "properties": {}}, "notes": ["every interface is clean and at 0 K; the search lets the outer 3 to 4 Å of each crystal mix, which for a reactive metal can take up most or all of the contact, as that may be only 11 Å thick", "the search is short and can miss the lowest arrangement, and the barriers have no image lowering or band bending", "the k-mesh is shifted to leave out the zone's centre, so states at a band's very edge aren't sampled; a negative barrier means that the Fermi level lies in the band, and its size is rough", "VASP supplied the band edges' small steps from the k-mesh to the true extrema, and the spin–orbit shift"], "caution": "Some of these results are doubtful; see the notes after them.", "electron_barrier_eV": 0.31, "hole_barrier_eV": 0.81, "hse06_band_gap_eV": 1.12, "interface_energy_J_per_m2": -0.29, "interface_energy_with_no_reservoir_J_per_m2": -0.17, "values_are": "means over the cells", "cells_without_a_result": 0, "barrier_standard_error_eV": 0.17, "barrier_standard_error_is": "from the difference between a cell's two interfaces", "chemical_potentials_against_the_elements_eV": {"Si": 0.0, "Y": -0.88, "Ir": -0.88}, "cells": [{"contact_face": "(100)", "contact_strains_percent": [0.7, 0.7], "area_angstrom2": 59.2, "formula": "Ir22Si69Y23", "electron_barrier_eV": 0.31, "hole_barrier_eV": 0.81, "interface_energy_J_per_m2": -0.29, "rough_electron_barriers_at_the_semiconductors_upper_and_lower_faces_from_the_field_in_its_middle_eV": [0.14, 0.48], "k_mesh": [4, 4, 1], "largest_force_eV_per_angstrom": 0.083, "relaxation_settled": true, "thickest_mixed_layer_angstrom": 2.2, "contact_atoms": 45, "contact_atoms_over_3.6_angstrom_from_the_semiconductors": 25, "structure_from_the_learned_potential": {"lattice_angstrom": [[7.693, 0.0, 0.0], [0.0, 7.693, 0.0], [-0.354, -0.796, 38.745]], "species": ["Y", "Y", "Y", "Y", "Y", "Si", "Si", "Si", "Ir", "Ir", "Si", "Si", "Ir", "Ir", "Y", "Si", "Si", "Si", "Si", "Si", "Si", "Si", "Si", "Si", "Si", "Si", "Si", "Si", "Si", "Si", "Si", "Si", "Si", "Si", "Si", "Si", "Si", "Si", "Si", "Si", "Si", "Si", "Si", "Si", "Si", "Si", "Si", "Si", "Si", "Si", "Si", "Si", "Si", "Si", "Si", "Si", "Si", "Si", "Si", "Si", "Si", "Si", "Si", "Si", "Si", "Si", "Si", "Si", "Si", "Si", "Si", "Si", "Si", "Si", "Si", "Y", "Y", "Ir", "Si", "Si", "Si", "Si", "Ir", "Ir", "Y", "Y", "Y", "Y", "Y", "Ir", "Ir", "Ir", "Ir", "Ir", "Y", "Y", "Y", "Y", "Y", "Ir", "Ir", "Ir", "Ir", "Ir", "Y", "Y", "Y", "Y", "Y", "Ir", "Ir", "Ir", "Ir", "Ir"], "cartesian_positions_angstrom": [[4.969, 1.392, -15.127], [1.932, 7.566, -14.955], [3.397, 4.394, -14.96], [0.352, 2.935, -14.876], [6.463, 5.997, -14.702], [1.209, 5.591, -12.938], [6.51, 1.943, -12.601], [5.134, 4.052, -12.49], [3.649, 5.992, -12.498], [4.091, 1.828, -12.402], [5.365, 7.479, -12.105], [2.313, 0.298, -11.999], [7.697, 7.643, -11.96], [7.471, 3.973, -11.927], [2.503, 3.809, -10.94], [0.004, 1.952, -10.388], [7.617, 5.823, -10.351], [3.82, 6.48, -10.103], [3.93, 1.24, -10.054], [5.761, 5.831, -8.872], [1.832, 5.848, -8.856], [1.904, 1.856, -8.845], [5.866, 1.87, -8.843], [5.738, 3.852, -7.565], [1.934, 3.86, -7.532], [5.83, 7.69, -7.44], [1.883, 7.692, -7.42], [3.852, 3.846, -6.143], [3.866, 0.004, -6.125], [-0.023, 3.85, -6.171], [-0.002, -0.003, -6.058], [3.846, 5.77, -4.76], [3.846, 1.923, -4.76], [0.0, 5.77, -4.76], [0.0, 1.923, -4.76], [5.77, 1.923, -3.4], [5.77, 5.77, -3.4], [1.923, 1.923, -3.4], [1.923, 5.77, -3.4], [5.77, 3.846, -2.04], [5.77, 7.693, -2.04], [1.923, 3.846, -2.04], [1.923, 7.693, -2.04], [0.0, 0.0, -0.68], [0.0, 3.846, -0.68], [3.846, 0.0, -0.68], [3.846, 3.846, -0.68], [0.0, 1.923, 0.68], [0.0, 5.77, 0.68], [3.846, 1.923, 0.68], [3.846, 5.77, 0.68], [1.923, 5.77, 2.04], [1.923, 1.923, 2.04], [5.77, 5.77, 2.04], [5.77, 1.923, 2.04], [1.923, 7.693, 3.4], [1.923, 3.846, 3.4], [5.77, 7.693, 3.4], [5.77, 3.846, 3.4], [3.846, 3.846, 4.76], [3.846, 0.0, 4.76], [0.0, 3.846, 4.76], [0.0, 0.0, 4.76], [3.872, 5.757, 6.043], [3.881, 1.936, 6.055], [7.675, 5.756, 6.188], [7.645, 1.934, 6.198], [2.022, 1.936, 7.412], [5.644, 5.762, 7.549], [2.038, 5.658, 7.431], [5.621, 2.001, 7.603], [5.147, 7.712, 8.903], [2.296, 7.651, 8.687], [2.49, 3.754, 8.942], [5.07, 3.934, 9.049], [7.801, 1.646, 9.569], [0.144, 5.836, 9.576], [3.49, 7.607, 10.707], [2.978, 5.387, 11.145], [6.018, 7.675, 11.153], [2.306, 1.582, 11.779], [6.703, 3.639, 11.222], [1.434, 3.69, 11.121], [5.293, 5.423, 11.049], [3.09, 3.715, 13.682], [1.517, 6.75, 13.494], [-0.057, 2.108, 13.551], [4.574, 8.264, 13.625], [6.137, 5.198, 13.718], [5.382, 2.89, 15.304], [2.255, 1.343, 15.145], [-0.765, 7.503, 15.267], [3.781, 6.028, 15.292], [0.777, 4.449, 15.295], [3.06, 3.67, 17.027], [-0.008, 2.13, 16.993], [4.594, 8.292, 16.995], [1.518, 6.756, 16.984], [6.144, 5.213, 17.054], [5.374, 2.911, 18.727], [2.29, 1.365, 18.705], [-0.78, 7.523, 18.71], [3.834, 5.973, 18.71], [0.756, 4.436, 18.718], [3.056, 3.674, 20.419], [-0.018, 2.145, 20.431], [4.611, 8.284, 20.362], [1.524, 6.736, 20.405], [6.155, 5.214, 20.487], [5.41, 2.942, 22.189], [2.262, 1.35, 22.086], [-0.744, 7.504, 22.142], [3.85, 5.939, 22.132], [0.713, 4.45, 22.291]]}, "structure_relaxed_in_r2scan": {"lattice_angstrom": [[7.693, 0.0, 0.0], [0.0, 7.693, 0.0], [-0.423, -0.624, 38.846]], "species": ["Y", "Y", "Y", "Y", "Y", "Si", "Si", "Si", "Ir", "Ir", "Si", "Si", "Ir", "Ir", "Y", "Si", "Si", "Si", "Si", "Si", "Si", "Si", "Si", "Si", "Si", "Si", "Si", "Si", "Si", "Si", "Si", "Si", "Si", "Si", "Si", "Si", "Si", "Si", "Si", "Si", "Si", "Si", "Si", "Si", "Si", "Si", "Si", "Si", "Si", "Si", "Si", "Si", "Si", "Si", "Si", "Si", "Si", "Si", "Si", "Si", "Si", "Si", "Si", "Si", "Si", "Si", "Si", "Si", "Si", "Si", "Si", "Si", "Si", "Si", "Si", "Y", "Y", "Ir", "Si", "Si", "Si", "Si", "Ir", "Ir", "Y", "Y", "Y", "Y", "Y", "Ir", "Ir", "Ir", "Ir", "Ir", "Y", "Y", "Y", "Y", "Y", "Ir", "Ir", "Ir", "Ir", "Ir", "Y", "Y", "Y", "Y", "Y", "Ir", "Ir", "Ir", "Ir", "Ir"], "cartesian_positions_angstrom": [[5.049, 1.212, -15.106], [2.007, 7.378, -14.989], [3.459, 4.226, -14.935], [0.432, 2.722, -14.882], [6.527, 5.81, -14.708], [1.22, 5.54, -12.894], [6.439, 1.988, -12.6], [5.114, 4.068, -12.384], [3.642, 5.974, -12.483], [4.039, 1.864, -12.417], [5.368, 7.481, -12.305], [2.308, 0.31, -12.083], [7.685, 7.674, -12.044], [7.457, 3.947, -11.877], [2.468, 3.816, -10.888], [0.003, 1.904, -10.413], [7.61, 5.874, -10.428], [3.82, 6.479, -10.098], [3.892, 1.236, -10.067], [5.784, 5.841, -8.894], [1.799, 5.896, -8.871], [1.878, 1.844, -8.835], [5.863, 1.858, -8.873], [5.749, 3.852, -7.585], [1.918, 3.876, -7.549], [5.817, 7.688, -7.447], [1.88, 7.698, -7.396], [3.85, 3.849, -6.163], [3.867, 0.004, -6.118], [-0.027, 3.851, -6.175], [-0.018, -0.0, -6.056], [3.846, 5.77, -4.76], [3.846, 1.923, -4.76], [0.0, 5.77, -4.76], [0.0, 1.923, -4.76], [5.77, 1.923, -3.4], [5.77, 5.77, -3.4], [1.923, 1.923, -3.4], [1.923, 5.77, -3.4], [5.77, 3.846, -2.04], [5.77, 7.693, -2.04], [1.923, 3.846, -2.04], [1.923, 7.693, -2.04], [0.0, 0.0, -0.68], [0.0, 3.846, -0.68], [3.846, 0.0, -0.68], [3.846, 3.846, -0.68], [0.0, 1.923, 0.68], [0.0, 5.77, 0.68], [3.846, 1.923, 0.68], [3.846, 5.77, 0.68], [1.923, 5.77, 2.04], [1.923, 1.923, 2.04], [5.77, 5.77, 2.04], [5.77, 1.923, 2.04], [1.923, 7.693, 3.4], [1.923, 3.846, 3.4], [5.77, 7.693, 3.4], [5.77, 3.846, 3.4], [3.846, 3.846, 4.76], [3.846, 0.0, 4.76], [0.0, 3.846, 4.76], [0.0, 0.0, 4.76], [3.878, 5.757, 6.074], [3.858, 1.94, 6.044], [7.674, 5.75, 6.194], [7.642, 1.939, 6.175], [2.017, 1.973, 7.414], [5.658, 5.738, 7.595], [2.029, 5.69, 7.454], [5.601, 2.021, 7.556], [5.168, 7.721, 8.913], [2.189, 7.707, 8.704], [2.486, 3.79, 8.975], [5.111, 3.926, 9.165], [7.679, 1.768, 9.485], [0.151, 5.963, 9.718], [3.5, 7.621, 10.662], [2.92, 5.428, 11.188], [5.999, 7.758, 11.175], [2.32, 1.629, 11.661], [6.622, 3.695, 11.2], [1.373, 3.717, 11.12], [5.237, 5.51, 11.284], [3.138, 3.687, 13.668], [1.512, 6.711, 13.562], [-0.047, 2.097, 13.543], [4.536, 8.21, 13.631], [6.161, 5.172, 13.821], [5.393, 2.831, 15.335], [2.259, 1.327, 15.259], [-0.74, 7.514, 15.309], [3.779, 5.988, 15.341], [0.81, 4.42, 15.331], [3.073, 3.644, 17.07], [-0.001, 2.117, 17.04], [4.6, 8.264, 17.045], [1.523, 6.729, 17.047], [6.151, 5.191, 17.123], [5.382, 2.888, 18.774], [2.297, 1.347, 18.764], [-0.779, 7.497, 18.767], [3.842, 5.949, 18.772], [0.76, 4.417, 18.783], [3.066, 3.651, 20.492], [-0.016, 2.123, 20.488], [4.614, 8.27, 20.435], [1.532, 6.717, 20.464], [6.151, 5.19, 20.558], [5.411, 2.911, 22.265], [2.262, 1.342, 22.167], [-0.728, 7.491, 22.228], [3.847, 5.938, 22.202], [0.726, 4.405, 22.298]]}}], "notes_on_the_results": {"notes": ["in its cell the two crystals have mixed, so the interface isn't abrupt: the barrier there is that of the mixed layer found, and not of the contact's own crystal and face, and the interface energy includes the heat of that reaction, as far as this thin cell and short search let it go", "the search could add or remove atoms at the chemical potentials given, as if from a reservoir, and the interface energy includes what that gained; had the two crystals been their only source, with pure elements left over, the same cells would give −0.17 J/m², or less if those elements reacted in turn"]}, "run_times": ["structure search with the learned potential PET-MAD (114 atoms): 494 s on 16 vCPUs (AMD EPYC).", "r²SCAN relaxation in our DFT code (114 atoms): 163 s on 16 vCPUs (AMD EPYC).", "r²SCAN single point in our DFT code (114 atoms): 265 s on 16 vCPUs (AMD EPYC)."]}